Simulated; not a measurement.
{"formula": "Rb2LiFeF6", "space_group": "R-3m", "property": "relaxed structure and formation energy", "method": {"name": "r²SCAN+U (U = 2.5 eV on Fe)", "program": "dft", "known_error": "On oxides and halides with a U in our tests, it missed measured formation enthalpies by 0.03 eV per atom and volumes by 1% on average. Its competing phases and elements may have used one too. Put on one zero, their energies agreed within 0.13 meV per atom in nine of ten, but about one magnetic run in fifty ended in another state."}, "notes": ["A learned potential took the relaxation's first steps, and DFT finished it. No distortion of lower symmetry was looked for, except any that an order of spins or orbitals brings, so the crystal may be unstable against one.", "The hull is built from a list of measured and predicted phases of these elements, in the same method. Most of those were relaxed by a learned potential and then loosely by DFT, which in a few left the potential's cell as it was.", "The energies of the metals with a U, and of O₂, F₂ and Cl₂, each have a shift that is fitted to measured formation enthalpies.", "In our tests on fluorides of Cr and Co, the method favoured the metal's higher valence by about 0.2 eV per metal atom, which bears on the energy above the hull.", "A label such as Rb1 counts that element's sites, in the structure's order.", "The formation energy is relative to bcc Rb, bcc Li, Fe's fitted energy and F₂'s fitted energy.", "Our list of phases has no other structure of this formula, so none was compared.", "In our tests on five chlorides and bromides, the gap in r²SCAN with a U was up to 1.5 eV too narrow. We have tested no fluoride, whose gap may be several eV too narrow.", "r²SCAN+U can choose the wrong magnetic order, or give one to a crystal that really has none."], "caution": "Some of these results are doubtful; see the notes after them.", "structure": {"cell": {"a": 5.869, "c": 28.662}, "sites": [["Rb", "6c", 0, 0, 0.1273], ["Rb", "6c", 0, 0, 0.2836], ["Li", "6c", 0, 0, 0.4038], ["Fe", "3a", 0, 0, 0], ["Fe", "3b", 0, 0, 0.5], ["F", "18h", 0.1502, 0.8498, 0.4585], ["F", "18h", 0.1587, 0.8413, 0.0386]], "relaxed_in": "r²SCAN+U (U = 2.5 eV on Fe)", "before_relaxation": {"source": "a calculated one from the Materials Project", "space_group": "R-3m", "cell": {"a": 5.995, "c": 29.273}, "sites": [["Rb", "6c", 0, 0, 0.1276], ["Rb", "6c", 0, 0, 0.283], ["Li", "6c", 0, 0, 0.4039], ["Fe", "3a", 0, 0, 0], ["Fe", "3b", 0, 0, 0.5], ["F", "18h", 0.1488, 0.8512, 0.459], ["F", "18h", 0.1572, 0.8428, 0.0383]]}}, "values": {"formation_energy_eV_per_atom": -2.979, "energy_above_hull_meV_per_atom": 0, "band_gap_eV": 3.5, "gap_is_direct": true, "least_direct_gap_eV": 3.5, "density_g_per_cm3": 4.05, "volume_Å3_per_atom": 14.25, "magnetic_order": "ferrimagnetic", "kind_of_order_is_decided_in_this_method": false, "net_moment_μB_per_formula_unit": 0.0, "dimensions_of_bonding": 3, "is_polar": false, "nearest_neighbours_Å": {"Fe–F": 1.93, "Li–F": 2.0, "Rb–F": 2.85}, "neighbours": {"Rb1 and Rb2": "12 F at 2.85 to 3.09 Å", "Li": "6 F (3 at 2.00 and 3 at 2.19 Å) [LiF₆ octahedron, angles 74 to 101°]", "Fe1 and Fe2": "6 F at 1.93 to 1.96 Å [FeF₆ octahedron, angles 86 to 94°]", "F1 and F2": "1 Fe at 1.93 to 1.96 Å, 1 Li at 2.00 to 2.19 Å and 4 Rb at 2.85 to 3.09 Å"}, "shortest_distances_of_other_pairs_Å": {"Li–Fe": 2.76, "Rb–Li": 3.44, "Rb–Fe": 3.57}, "lowest_mixture_of_other_formulas": [{"formula": "Rb2FeF5", "space_group": "Pnma", "share_of_atoms": 0.8, "formation_energy_eV_per_atom": -2.917, "structure_is_from": "the Materials Project"}, {"formula": "LiF", "space_group": "Fm-3m", "share_of_atoms": 0.2, "formation_energy_eV_per_atom": -3.182, "structure_is_from": "the Materials Project"}], "energy_above_that_mixture_meV_per_atom": -9}, "measured": ["Measured: volume 14.37 Å³/atom (diffraction)."], "notes_on_the_results": {"notes": ["The lowest orders that were compared lie within 1 meV per magnetic atom of each other, so in this method the crystal would order only below about 10 K, if at all, unless other pairs of spins couple more strongly.", "Through its 6 F, Li shares a face with 1 Fe, and corners with 3 Fe. Through its 6 F, Fe1 shares corners with 6 Li. Through its 6 F, Fe2 shares faces with 2 Li. That count leaves out Rb.", "The relaxed crystal is itself among the listed phases, one from the Materials Project, and the Materials Project or the COD lists a sample in its space group.", "The magnetic order is undecided, since the lowest states are too close to rank with confidence. Its opposed Fe moments are equal, as in an antiferromagnet, and it counts as ferrimagnetic only because no symmetry relates their sites.", "Occupations of the d shells' natural orbitals, out of 1 for each spin, with U = 2.5 eV on Fe: Fe1, majority 0.99 × 5 and minority 0.20 × 2, 0.08 × 3; Fe2, majority 1.00 × 3, 0.99 × 2 and minority 0.21 × 2, 0.09, 0.08 × 2.", "The band gap is direct, at Γ. Both edges of the gap belong to the spin of the negative moments."]}, "run_times": {"relaxation_and_ground_state": ["r²SCAN+U single point, 7 runs (spin-polarised): from 6 s (20 atoms, 32 k-points, light settings) to 86 s (80 atoms, 8 k-points, light settings) on 4 vCPUs, summing to 3.1 min.", "r²SCAN+U single point, 5 runs (spin-polarised): from 8 s (40 atoms, 16 k-points, light settings) to 31 s (40 atoms, 100 k-points) on 16 vCPUs (AMD EPYC), summing to 73 s.", "r²SCAN+U relaxation (20 atoms, 32 k-points, spin-polarised, 6 steps): 35 s on 4 vCPUs (Intel Xeon Platinum 8124M).", "r²SCAN+U single point, 2 runs (20 atoms, 32 k-points): 9 s (light settings) and 93 s (spin-polarised) on 4 vCPUs (AMD EPYC).", "r²SCAN+U single point with band energies (20 atoms, 200 k-points, bands at 39 k-points, spin-polarised): 3 s on one H100 GPU.", "r²SCAN+U single point with band energies (20 atoms, 200 k-points, bands at 14 k-points, spin-polarised): 23 s on 4 vCPUs (Intel Xeon 6975P-C).", "Together these used 43 vCPU-minutes and 3 s of an H100."]}}